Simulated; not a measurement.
{"formula": "Mg4Ta2O9", "space_group": "P-3c1", "property": "core-level binding energy in X-ray photoemission", "of": {"line": "Ta 4f7/2"}, "method": {"name": "HSE06 without the valence electrons' spin–orbit coupling, with a core electron taken out of one atom in a supercell of 90 atoms, and the valence electrons relaxed (ΔSCF)", "program": "dft", "known_error": "In our tests without moments, this calculation in HSE06 put 15 measured lines of elements past Ti too low by 0.4 to 2.8 eV, so only differences between one element's crystals should be set against measurements."}, "notes": ["The hole leaves the supercell charged. The DFT code adds 0.52 eV for its periodic images, with the electrons' permittivity of 3.5 to 3.6 that it gives in r²SCAN.", "Counted from the valence band's top, an energy tells as much of that top as of the atom's charge, and a spectrum that is counted from the Fermi level would lie higher.", "By the DFT code's own estimate, its PAW data for the atom with the hole could move these energies by up to 0.25 eV.", "The energies are the calculation's own, with no measured line to set their scale. In the supercell, the DFT code's search for a lower state of the electrons was off. Satellites, vibrations and surfaces are left out.", "The remaining notes are on the crystal's structure and ground state.", "In a wide-gap oxide of Ti, V, Nb, Ta, Mo or W, the gap in r²SCAN is typically 0 to 15% below the measured edge of absorption, by our tests."], "structure": {"cell": {"a": 5.155, "c": 14.029}, "sites": [["Mg", "4d", "1/3", "2/3", 0.0162], ["Mg", "4d", "1/3", "2/3", 0.3094], ["Ta", "4c", 0, 0, 0.1427], ["O", "6f", 0.2885, 0, 0.25], ["O", "12g", 0.0287, 0.3467, 0.9153]], "relaxed_in": "r²SCAN", "starting_structure": "a measured one from the Crystallography Open Database"}, "values": {"binding_energy_from_the_valence_band_top_eV": 22.52, "counted_from": "the valence band's top"}, "ground_state": {"method": "r²SCAN", "program": "dft", "energy_above_hull_meV_per_atom": 0, "magnetic_order": "none"}, "notes_on_the_results": {"notes": ["The same calculation in plain r²SCAN gives 23.71 eV. Part of that difference is the core's own, and alike in all of the element's crystals."]}, "run_times": {"this_property": ["HSE06 single point (30 atoms, 24 k-points): 41 s on 16 vCPUs (AMD EPYC).", "r²SCAN DFPT permittivity and Born charges with their ground state (30 atoms, 36 k-points, 36-point k-mesh for the field's response in a reduced basis): 82 s on 16 vCPUs (AMD EPYC).", "pydefect, image-charge correction: 2 s on 4 vCPUs (AMD EPYC).", "HSE06 ΔSCF core-level binding energy from a ground state and a spin-polarised core-hole run (90 atoms, 2×2×2 k-mesh): 13 min on 32 vCPUs (AMD EPYC).", "r²SCAN single point (30 atoms, 24 k-points): 17 s on 4 vCPUs (Intel Xeon).", "r²SCAN ΔSCF core-level binding energy from a ground state and a spin-polarised core-hole run (90 atoms, 2×2×2 k-mesh): 45 s on 16 vCPUs (AMD EPYC).", "Together these used 7.8 vCPU-hours."]}}